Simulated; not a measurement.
{"formula": "MgH10As4O16", "space_group": "P-1", "property": "orbital make-up of the electronic states", "method": {"name": "r²SCAN+rVV10, with Löwdin's projections of the states", "program": "our DFT code", "known_error": "In our tests on 61 crystals, our DFT code and VASP agreed within 0.05 eV on a centre and 1 point on a share nine times in ten, but another choice of orbitals often changes a share by 10 to 60% of itself, and typically moves a centre by 0.1 eV, or by 0.3 for an early metal's d and 0.7 for a metal's p."}, "notes": ["Our DFT code projects the states on free atoms' orbitals, made orthogonal by Löwdin's method, and our own script averages over energy, so counts and shares are approximate.", "A shell's centre is the mean energy of the middle 80% of its filled states, over all its element's atoms, and its marks are the means around their 10% and 90% points. Its count includes its share of the bonds, so a formally empty shell has one too.", "What a shell has below the lowest energy that is counted, as in the 2s bands of N, O and F, is left out, so its count can be short.", "Energies are from the valence-band top, and states are counted down to −12 eV, or −17 for As 4s. A shell may have gaps between its marks, so its centre is a mean and needn't be a level. Weight in a distant band can pull a mark far out, and the centre too.", "The shares of the highest filled and the lowest empty state are means over any states that are degenerate with them. Those within 0.3 eV can differ, since a flatter band nearby can outweigh that state.", "The rest of the states lies in shells that aren't named, such as most elements' outer s, or in no orbital, as between the atoms. Most metals' empty p shells aren't projected on, so their neighbours' counts and shares take in part of that weight.", "The remaining notes are on the crystal's structure and ground state.", "The gap in r²SCAN+rVV10 is typically 20 to 30% too narrow, by our tests."], "structure": {"cell": {"a": 5.435, "b": 7.276, "c": 8.24, "alpha": 99.81, "beta": 99.02, "gamma": 92.8}, "sites": [["Mg", "1a", 0, 0, 0], ["H", "2i", 0.0072, 0.3637, 0.2382], ["H", "2i", 0.2122, 0.137, 0.5597], ["H", "2i", 0.3517, 0.3232, 0.9556], ["H", "2i", 0.3851, 0.907, 0.2694], ["H", "2i", 0.4159, 0.4217, 0.3571], ["As", "2i", 0.0413, 0.3226, 0.7439], ["As", "2i", 0.4218, 0.8292, 0.7764], ["O", "2i", 0.0899, 0.2308, 0.546], ["O", "2i", 0.138, 0.8157, 0.8258], ["O", "2i", 0.1156, 0.8322, 0.1779], ["O", "2i", 0.1205, 0.4878, 0.2787], ["O", "2i", 0.3195, 0.405, 0.8688], ["O", "2i", 0.3399, 0.1597, 0.0675], ["O", "2i", 0.4298, 0.6419, 0.6195], ["O", "2i", 0.4455, 0.0239, 0.6841]], "relaxed_in": "r²SCAN+rVV10", "starting_structure": "a calculated one from the Open Quantum Materials Database"}, "values": {"filled_shells": {"H 1s": {"electrons_per_atom": 0.3, "centre_eV": -6.43, "lower_mark_eV": -9.1, "upper_mark_eV": -3.7}, "As 4s": {"electrons_per_atom": 0.6, "centre_eV": -8.91, "lower_mark_eV": -9.5, "upper_mark_eV": -6.3}, "As 4p": {"electrons_per_atom": 1.2, "centre_eV": -4.76, "lower_mark_eV": -6.7, "upper_mark_eV": -2.4}, "O 2p": {"electrons_per_atom": 5.0, "centre_eV": -2.53, "lower_mark_eV": -6.7, "upper_mark_eV": -0.5}}, "shares_within_0.3_eV_of_the_valence_band_top_percent": {"O 2p": 98, "As 4p": 1, "the rest": 1}, "shares_within_0.3_eV_of_the_conduction_band_bottom_percent": {"As 4s": 26, "H 1s": 21, "O 2p": 20, "the rest": 32}, "shares_of_the_highest_filled_state_percent": {"O 2p": 98, "As 4p": 1, "the rest": 1}, "shares_of_the_lowest_empty_state_percent": {"As 4s": 25, "H 1s": 22, "O 2p": 18, "the rest": 34}}, "ground_state": {"method": "r²SCAN+rVV10", "program": "our DFT code", "energy_above_hull_meV_per_atom": 10, "magnetic_order": "none"}, "run_times": {"this_property": ["Our DFT code, r²SCAN+rVV10 single point with density of states (31 atoms, 60 k-points, 616-point k-mesh for the density of states): 1.8 min on 16 vCPUs (Intel Xeon)."]}}